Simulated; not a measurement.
{"material": "amorphous Hf₃₇La₃₁Al₂₅Ta₇ oxide", "nominal_atomic_percent": {"Al": 9.07, "Hf": 13.43, "La": 11.25, "O": 63.7, "Ta": 2.54}, "how_its_cells_were_made": "The learned potential PET-MAD-S 1.6 cooled 6 melts of about 99 atoms (starting temperature 4300 to 4500 K) at 94 to 99 K/ps, with its pressure corrected to DFT's, to 45% of their starting temperature, and then to 300 K in a few ps. VASP, in r²SCAN+rVV10 without spin, then relaxed each glass's atoms and volume at 0 K. Springs kept the hot anions from pairing. So fast a quench leaves more disorder than a real glass has, and the composition may really crystallise or unmix.", "cell": "Number 4 of 6. One cell's values scatter about the glass's.", "atoms_in_the_cell": {"Al": 10, "Hf": 13, "La": 11, "O": 65, "Ta": 3}, "structure": {"method": "A learned potential's quench, last relaxed in r²SCAN+rVV10 by our DFT code.", "cubic_cell_side_angstrom": 11.114, "positions_angstrom": {"Al": [[0.93, 10.99, 5.2], [6.34, 3.92, 7.02], [1.44, 6.37, 0.78], [9.54, 5.3, 5.73], [1.36, 4.12, 10.2], [10.73, 1.3, 9.54], [7.72, 1.15, 10.37], [0.96, 8.36, 6.59], [5.21, 9.58, 10.38], [7.53, 5.96, 8.53]], "Hf": [[10.68, 6.35, 9.1], [7.49, 7.87, 6.06], [9.26, 3.46, 8.53], [3.85, 8.0, 1.71], [2.94, 10.19, 7.81], [3.23, 4.01, 1.5], [7.74, 2.42, 4.95], [0.22, 2.76, 4.16], [8.63, 10.61, 4.99], [5.42, 3.93, 9.99], [2.51, 0.36, 2.65], [3.86, 3.04, 4.64], [2.84, 0.93, 10.53]], "La": [[8.84, 9.24, 9.02], [5.7, 1.54, 1.67], [10.2, 8.23, 3.36], [5.78, 0.83, 7.7], [10.13, 0.74, 1.57], [2.25, 5.98, 4.38], [4.71, 9.67, 4.47], [1.76, 2.81, 7.49], [6.67, 5.05, 3.4], [4.71, 7.27, 7.97], [6.95, 6.84, 0.32]], "O": [[10.04, 4.57, 10.57], [4.03, 1.31, 3.67], [3.14, 1.08, 8.5], [2.03, 3.51, 3.39], [8.47, 8.09, 1.73], [7.18, 7.75, 8.11], [6.09, 10.68, 2.77], [2.93, 6.04, 1.69], [10.84, 8.17, 10.21], [3.22, 3.83, 10.3], [5.82, 5.89, 9.55], [10.48, 1.92, 7.94], [11.09, 6.3, 1.87], [8.73, 6.73, 9.72], [10.55, 10.82, 10.2], [10.28, 3.18, 2.35], [7.79, 0.34, 0.82], [7.01, 0.63, 5.56], [6.32, 2.19, 10.48], [2.95, 4.19, 5.98], [1.22, 1.64, 5.57], [5.91, 8.06, 2.13], [5.73, 3.29, 5.45], [8.82, 10.47, 2.89], [10.93, 9.62, 1.56], [3.66, 7.6, 3.7], [4.82, 9.6, 8.64], [2.63, 8.17, 7.28], [8.96, 6.83, 5.1], [9.5, 1.59, 4.62], [3.62, 9.91, 2.08], [9.24, 2.06, 10.23], [8.37, 5.25, 1.7], [4.15, 10.92, 6.41], [3.31, 1.96, 1.22], [1.53, 0.15, 0.79], [7.82, 2.86, 7.09], [9.3, 5.32, 7.56], [6.9, 9.26, 10.99], [5.51, 7.96, 5.92], [10.87, 7.64, 7.64], [7.52, 9.02, 4.37], [6.63, 5.63, 6.94], [4.59, 8.01, 10.89], [7.56, 0.11, 8.99], [5.25, 4.3, 0.91], [0.81, 7.56, 5.03], [1.89, 8.12, 0.78], [10.56, 10.11, 4.87], [1.2, 4.31, 0.87], [4.38, 4.37, 3.32], [8.31, 4.36, 4.89], [8.51, 9.52, 6.7], [11.03, 4.47, 5.24], [4.63, 0.06, 10.85], [1.08, 2.2, 10.05], [1.14, 10.18, 6.82], [0.41, 4.37, 8.59], [7.03, 2.81, 3.11], [1.31, 6.02, 10.18], [7.51, 4.23, 9.23], [2.28, 10.35, 4.29], [0.65, 0.99, 3.2], [5.12, 3.24, 8.09], [2.16, 10.15, 9.77]], "Ta": [[10.12, 4.73, 1.3], [0.78, 9.46, 11.07], [7.35, 9.64, 1.85]]}}, "density": {"method": "The volume that VASP's r²SCAN+rVV10 gave after the learned potential's quench.", "known_error": "It was 4% from the measured density (root mean square) in 45 oxide glasses and dense films.", "g_per_cm3": 6.89}, "thermal_conductivity": {"method": "Calculated by the harmonic theory of Allen and Feldman, in r²SCAN+rVV10 without spin, by our plane-wave PAW DFT code. That relaxed the cell's atoms again at its volume, to 0.003 eV/Å, and found its force constants by perturbation theory, at 500 eV and Γ. They were interpolated to 4×4×4 wavevectors, with the long-ranged forces of the Born charges. A mode's diffusivity sums its couplings to the others by the heat flux, and we gave that sum's delta function a Gaussian's standard deviation of 1.1 meV, which is four spacings of the lower half of the modes. The modes have Bose–Einstein statistics, and the structure is frozen at every temperature. Anharmonicity, the long free paths of sound waves, any electrons' heat and a film's interfaces are left out.", "known_error": "It usually reads low, and it failed its check on films. For about 55 bulk oxide glasses at room temperature, it gave a median 0.8 of the measured value, and 0.65 to 1.1 for eight in ten. About a quarter of those were measured as diffusivities, which we multiplied by our own heat capacities. For 19 oxide and nitride films the median was 0.8 too, but that range was 0.5 to 1.6, and it predicted the changes between one laboratory's films no better than assuming none. In–Zn and In–Ga–Zn oxides read 0.45 to 0.75, and no oxide of Hf or Zr could be checked. Other temperatures are nearly unchecked, and the cold values can be much lower still, as Si₃N₄'s was at 100 K.", "at_300_k_w_per_m_k": 0.733, "along_x_y_and_z_at_300_k_w_per_m_k": [0.72, 0.76, 0.718], "by_temperature_w_per_m_k": {"100 K": 0.37, "150 K": 0.505, "200 K": 0.606, "250 K": 0.679, "300 K": 0.733, "400 K": 0.8, "500 K": 0.838, "600 K": 0.861}}, "dielectric_response": {"method": "Perturbation theory in r²SCAN+rVV10 by our DFT code, on a shifted 2×2×2 mesh, with the ions' part from the harmonic modes at Γ. One soft mode can dominate that part in a cell.", "known_error": "These weren't themselves checked against measurements. In 356 oxide cells both constants were a median 2% above those of a method in VASP, whose static constant erred by about 25% against measured oxides. That one was 1.6 to 1.8 times too high for five of nine films with much La or Zr, and only 0.4 to 0.6 of the four highest measured constants, those of Nb₂O₅, SrTa₂O₆, LaLuO₃ and a bismuth borate.", "electronic_dielectric_constant": 3.92, "static_dielectric_constant": 19.3, "mean_born_charges_e": {"Al": 2.87, "Hf": 4.77, "La": 4.18, "O": -2.35, "Ta": 5.46}}, "run_times": ["r²SCAN+rVV10 relaxation, perturbation theory with a field and Allen–Feldman sums in our DFT code (102 atoms): 782 s on 16 vCPUs (AMD EPYC)."]}